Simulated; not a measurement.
{"formula": "BiSbS3", "space_group": "Pnma", "property": "Seebeck coefficient against doping and temperature", "of": {"carriers": "electrons"}, "method": {"name": "Boltzmann equation at a constant relaxation time, on r²SCAN's bands with spin–orbit coupling and without rVV10", "program": "The DFT code and BoltzTraP2 26.3.1", "known_error": "In our only tests with gaps over 1 eV in r²SCAN, on three oxides and TiCoSb, whose gaps reach 2.2 eV, it fell short of all 14 measured coefficients, typically by a third. Our checks add no k-points between the lines that a note describes, so a value can occasionally be off by several times what they show, above all where many bands cross near an edge, as in a supercell."}, "notes": ["Each mass is that of one parabolic band with as many electrons and the same conductivity or Seebeck coefficient. Those are of the electrons alone, and count the undoped crystal's own among them.", "The values without an axis are for grains of all orientations side by side.", "While one sign of carrier conducts, the coefficient depends on how the relaxation time changes with energy, and not on its length. The second set of values has scattering in proportion to the density of states, which in doped crystals missed measurements by more, nearly always falling short, and sometimes had the wrong sign.", "The highest power factor is sought among the dopings of 10¹⁷ to 10²¹ per cm³ that give the coefficient the carriers' own sign, and leave the Fermi level within 0.5 eV of the gap.", "Doping only moves the Fermi level in the static crystal's bands, which is crude at 10²¹ per cm³. Phonon drag and polarons are left out, and whether the crystal can be so doped or so heated isn't calculated.", "The remaining notes are on the crystal's structure and ground state.", "Without spin–orbit coupling, the gap in r²SCAN+rVV10 of a compound of Pb, Bi or Po can be far wider than the real one, as it is in PbTe and Bi₂Te₃.", "With spin–orbit coupling a gap in r²SCAN+rVV10 is usually too narrow, so it needn't be nearer the real one than the gap without."], "caution": "Some of these results are doubtful; see the notes after them.", "values": {"net_doping_per_cm3": [1e+18, 1e+19, 1e+20, 1e+21], "seebeck_coefficient_microvolt_per_K": {"300 K": [-474, -282, -120, -10], "600 K": [-567, -370, -181, -32], "900 K": [-550, -415, -222, -60]}, "seebeck_coefficient_with_scattering_by_density_of_states_microvolt_per_K": {"300 K": [-410, -219, -85, 18], "600 K": [-512, -316, -136, 12], "900 K": [-544, -364, -172, -9]}, "seebeck_coefficient_by_axis_microvolt_per_K": {"a": {"300 K": [-466, -274, -123, 9], "600 K": [-566, -369, -182, -8], "900 K": [-547, -410, -215, -34]}, "b": {"300 K": [-484, -290, -123, -20], "600 K": [-573, -375, -185, -42], "900 K": [-572, -421, -228, -68]}, "c": {"300 K": [-459, -265, -94, -15], "600 K": [-541, -344, -155, -48], "900 K": [-438, -394, -206, -85]}}, "conductivity_over_relaxation_time_1e18_per_ohm_m_s": {"300 K": [0.051, 0.5, 4.4, 22], "600 K": [0.042, 0.42, 3.9, 21], "900 K": [0.041, 0.35, 3.3, 19]}, "conductivity_over_relaxation_time_by_axis_1e18_per_ohm_m_s": {"a": {"300 K": [0.053, 0.51, 4.2, 21], "600 K": [0.042, 0.42, 3.9, 18], "900 K": [0.041, 0.35, 3.2, 17]}, "b": {"300 K": [0.082, 0.81, 7.5, 41], "600 K": [0.072, 0.72, 6.8, 39], "900 K": [0.071, 0.61, 5.8, 36]}, "c": {"300 K": [0.019, 0.18, 1.4, 4.6], "600 K": [0.013, 0.13, 1.1, 4.5], "900 K": [0.012, 0.097, 0.86, 4.5]}}, "undoped_seebeck_coefficient_microvolt_per_K": {"600 K": -506, "900 K": -331}, "undoped_seebeck_coefficient_with_scattering_by_density_of_states_microvolt_per_K": {"600 K": -870, "900 K": -584}, "undoped_seebeck_coefficient_by_axis_microvolt_per_K": {"a": {"600 K": -513, "900 K": -335}, "b": {"600 K": -632, "900 K": -427}, "c": {"600 K": null, "900 K": 59}}, "undoped_conductivity_over_relaxation_time_1e18_per_ohm_m_s": {"600 K": 0.00034, "900 K": 0.018}, "undoped_conductivity_over_relaxation_time_by_axis_1e18_per_ohm_m_s": {"a": {"600 K": 0.00034, "900 K": 0.017}, "b": {"600 K": 0.00055, "900 K": 0.029}, "c": {"600 K": 0.00015, "900 K": 0.0072}}, "undoped_carriers_of_each_sign_per_cm3": {"600 K": 6300000000000000.0, "900 K": 3.8e+17}, "fermi_level_above_the_conduction_band_bottom_eV": {"300 K": [-0.08, -0.01, 0.07, 0.31], "600 K": [-0.22, -0.1, 0.04, 0.3], "900 K": [-0.37, -0.2, -0.01, 0.28]}, "conductivity_mass_in_electron_masses": {"300 K": [0.55, 0.56, 0.64, 1.3], "600 K": [0.66, 0.67, 0.72, 1.4], "900 K": [0.8, 0.8, 0.85, 1.5]}, "seebeck_mass_in_electron_masses": {"300 K": [0.86, 0.88, 0.97, 0.35], "600 K": [0.89, 0.89, 0.88, 0.54], "900 K": [0.85, 0.85, 0.83, 0.68]}, "highest_power_factor_over_relaxation_time_1e10_W_per_m_K2_s": {"300 K": 6.3, "600 K": 13, "900 K": 17}, "doping_at_that_power_factor_per_cm3": {"300 K": 8e+19, "600 K": 1e+20, "900 K": 2e+20}, "seebeck_coefficient_at_that_power_factor_microvolt_per_K": {"300 K": -131, "600 K": -166, "900 K": -178}, "gap_of_these_bands_eV": 1.08}, "structure": {"cell": {"a": 10.571, "b": 3.935, "c": 12.783}, "sites": [["Bi", "4c", 0.1668, 0.25, 0.0334], ["Sb", "4c", 0.0325, 0.25, 0.6404], ["S", "4c", 0.1383, 0.25, 0.4653], ["S", "4c", 0.3216, 0.25, 0.2059], ["S", "4c", 0.4641, 0.25, 0.6245]], "relaxed_in": "r²SCAN+rVV10", "starting_structure": "a calculated one from the Alexandria database"}, "ground_state": {"method": "r²SCAN+rVV10", "program": "dft", "energy_above_hull_meV_per_atom": 25, "magnetic_order": "none"}, "notes_on_the_results": {"notes": ["The undoped crystal's own electrons and holes change the coefficient by 10 μV/K or more up to 10¹⁸ per cm³ at 900 K, and the second set's often at heavier doping and lower temperature too. Those values hang on the gap, and on giving electrons and holes the same relaxation time. r²SCAN usually makes a gap too narrow. HSE06 gives these bands a gap of 1.39 eV.", "The bands have a gap of 1.08 eV, against a gap of 1.52 eV without spin–orbit coupling.", "The sums count the calculated bands' states within 1.2 eV of the band edges, with BoltzTraP2's limit on the Fermi function's argument (fd._FD_XMAX) set to 60. For the second set, our script finds the mean squared velocity at each energy in bins of 0.005 meV, on up to eight randomly shifted k-meshes.", "BoltzTraP2 interpolated the bands from 737 k-points that symmetry leaves distinct, and misses further points near the edges by about 1 meV. The crystal's lattice planes lie up to 12.8 Å apart, so each k-point near a band edge was put on a line of 16 across the zone, at right angles to those planes. As a check, the sums were repeated with lines of half as many, and with a Fourier series that is smoother from one line to the next, each time with other random shifts. That changes the given tables of Seebeck coefficients and conductivities by 5% or less, with a coefficient's size taken as at least 86 μV/K and at most 500. Any that it changes by over 5%, or doesn't give, is null, as is an axis's coefficient wherever its conductivity is. So is any mass or power factor that rests on one, or itself changes by over 10%, or whose best doping isn't settled.", "The undoped values hang on the gap, and the coefficient above all on the assumption that electrons and holes have the same relaxation time. At 600 K they hold only for a perfect crystal, since a real one's defects can outnumber so few carriers. At 300 K so few carriers cross the gap that they aren't given.", "The remaining notes are on the crystal's structure and ground state.", "Another structure of this formula, one from the Materials Project in space group Pnma too but with its atoms arranged differently, lies 23 meV per atom below the crystal."]}, "run_times": {"this_property": ["r²SCAN single point, 2 runs (20 atoms): 12 s (20 k-points) and 29 s (84 k-points) on 4 vCPUs (AMD EPYC).", "r²SCAN single point with band energies, 3 runs (20 atoms, 20 k-points): from 6 s (bands at 22 k-points) to 11 s (bands at 43 k-points) on 16 vCPUs (AMD EPYC), summing to 25 s.", "r²SCAN+SOC single point with band energies, 4 runs (20 atoms, 20 k-points): from 21 s (bands at 14 k-points) to 1.7 min (bands at 102 k-points) on 16 vCPUs (AMD EPYC), summing to 4.0 min.", "r²SCAN+SOC single point with band energies, 3 runs (20 atoms, 20 k-points): from 5.7 min (bands at 184 k-points) to 11 min (bands at 183 k-points) on 16 vCPUs (Intel Xeon), summing to 24 min.", "BoltzTraP2, band interpolation and Boltzmann transport, 3 runs (20 atoms, 16 bands): from 16 s to 23 s (both of those: 737 irreducible k-points) on 4 vCPUs (AMD EPYC), summing to 58 s.", "Together these used 7.6 vCPU-hours."]}}